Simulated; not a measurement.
{"formula": "Sr2Ag2NiO2Se2", "space_group": "I4/mmm", "property": "lattice thermal conductivity", "of": {"temperature_K": 300}, "method": {"name": "harmonic phonons by finite displacements in r²SCAN", "program": "Our DFT code for the forces and phonopy 4.13 for the interpolation, with our own scripts for the force constants and sums", "known_error": "In our tests of r²SCAN, 11 of 136 crystals with a measured structure had an imaginary mode, and in 7 crystals whose lowest mode was at 20i to 73i cm⁻¹, VASP's lay within 9 cm⁻¹ of it."}, "notes": ["Its magnetic state has less symmetry than its space group, as has any distortion that comes with it, which can split modes, and where it makes two kinds of one named point, the softer is listed.", "Wavevectors q are in the reciprocal axes of the conventional cell.", "The remaining notes are on the crystal's structure and ground state.", "r²SCAN can choose the wrong magnetic order, or give one to a crystal that really has none."], "caution": "The crystal's structure or ground state is in some doubt; see the notes after the results.", "structure": {"cell": {"a": 4.102, "c": 19.357}, "sites": [["Ag", "4d", 0, 0.5, 0.25], ["Sr", "4e", 0, 0, 0.4187], ["Ni", "2a", 0, 0, 0], ["O", "4c", 0, 0.5, 0], ["Se", "4e", 0, 0, 0.1537]], "relaxed_in": "r²SCAN", "starting_structure": "a calculated one from the Open Quantum Materials Database"}, "values": {"conductivity_W_per_m_K": null}, "ground_state": {"method": "r²SCAN", "program": "our DFT code", "energy_above_hull_meV_per_atom": 22, "magnetic_order": "antiferromagnetic"}, "notes_on_the_results": {"notes": ["No conductivity was calculated, since the Boltzmann equation needs every phonon to be real.", "There are imaginary modes at 1 of the 6 wavevectors that were calculated. The lowest calculated mode is 9i cm⁻¹ at q = (1/5, 1/5, 0). It has 52% of its kinetic energy on Ni, 22% on Se, 13% on Ag and 12% on Sr, and moves the atoms mostly along c. Ni moves furthest. So the crystal would probably distort at 0 K, unless zero-point motion prevents it. Heat can make such a structure stable, which harmonic phonons can't show. The interpolation between the waves goes down to 39i cm⁻¹, which may be its own error.", "The remaining notes are on the crystal's structure and ground state.", "Without a U, the gap in r²SCAN of a compound with moments on an open d shell can be several times too narrow."]}, "run_times": {"this_property": ["Our DFT code, r²SCAN single point, 46 runs (spin-polarised): from 33 s (18 atoms, 200 k-points) to 7.3 min (36 atoms, 96 k-points) on 16 vCPUs (AMD EPYC), summing to 2.9 h.", "Our DFT code, r²SCAN single point, 4 runs (90 atoms, 40 k-points, spin-polarised): 7.7 to 8.7 min each on 32 vCPUs (AMD EPYC), summing to 33 min.", "Our DFT code, PBEsol+U single point, 2 runs (18 atoms, spin-polarised): 20 s (32 k-points) and 74 s (128 k-points) on 4 vCPUs (AMD EPYC).", "Our DFT code, PBEsol+U single point (18 atoms, 160 k-points, spin-polarised): 24 s on 16 vCPUs (AMD EPYC).", "Our DFT code, PBEsol+U relaxation (18 atoms, 75 k-points, spin-polarised, 6 steps): 30 s on 16 vCPUs (AMD EPYC).", "Our DFT code, PBEsol+U single point with band energies, 2 runs (18 atoms, 128 k-points, spin-polarised): 19 s (bands at 4 k-points) and 39 s (bands at 102 k-points) on 16 vCPUs (AMD EPYC).", "Our DFT code, PBEsol+U DFPT permittivity and Born charges with their ground state (18 atoms, 128 k-points, 768-point k-mesh for the field's response in a reduced basis, spin-polarised): 19 min on 32 vCPUs (Intel Xeon).", "phonopy, phonon spectrum and thermal properties from given force constants (9 atoms): 1 s on 4 vCPUs (Intel Xeon).", "phonopy, phonon density of states from given force constants (9 atoms): 1 s on 4 vCPUs (Intel Xeon).", "Together these used 75 vCPU-hours."]}}